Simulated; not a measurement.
{"formula": "CoF3", "space_group": "C2/c", "property": "quasiparticle band gap", "method": {"name": "G₀W₀ from r²SCAN, without phonons or spin–orbit coupling, but for the values that name the coupling", "program": "VASP 6.6.1", "known_error": "In our tests on 16 magnetic insulators of 3d metals, G₀W₀ from r²SCAN missed the measured gap, mostly an optical one, by 0.35 eV on average and by 1.1 at worst, and was usually too narrow."}, "notes": ["The d orbitals of Co are filled as in the ground state, but neither r²SCAN nor G₀W₀ has a U.", "Excitations within a partly filled d shell can absorb light far below this gap.", "VASP gives the quasiparticle levels, in the ground state's magnetic order, and our own scripts extrapolate them in k-points and basis and interpolate them between k-points.", "Coordinates of k are in the reciprocal axes of the conventional cell.", "The remaining notes are on the crystal's structure and ground state.", "r²SCAN+U can choose the wrong magnetic order, or give one to a crystal that really has none.", "With a U, an order of the d orbitals can distort a crystal far more than it really does."], "caution": "Some of these results are doubtful; see the notes after them.", "structure": {"cell": {"a": 8.54, "b": 5.04, "c": 5.253, "beta": 121.89}, "sites": [["Co", "4c", 0.25, 0.25, 0], ["F", "4e", 0, 0.6311, 0.25], ["F", "8f", 0.1917, 0.0623, 0.243]], "relaxed_in": "r²SCAN+U (U = 2.3 eV on Co)", "starting_structure": "a measured one from the Crystallography Open Database"}, "values": {"band_gap_eV": 2.71, "gap_type": "indirect, but nearly direct", "valence_top_at": "near k = (0.67, 0, −0.5)", "conduction_bottom_at": "zone-boundary point k = (0.5, 0.5, −0.5)", "least_direct_gap_eV": 2.76, "least_direct_gap_at": "near k = (0.67, 0, −0.5)", "numerical_error_eV": 0.17, "band_gap_with_spin_orbit_eV": 2.69, "band_gap_in_r²SCAN_eV": 1.05, "quasiparticle_weight_at_valence_top": 0.6, "quasiparticle_weight_at_conduction_bottom": 0.58}, "ground_state": {"method": "r²SCAN+U", "program": "our DFT code", "energy_above_hull_meV_per_atom": 0, "band_gap_eV": 2.44, "magnetic_order": "antiferromagnetic"}, "notes_on_the_results": {"notes": ["Other k-points, in another valley or along a flat band, lie so near an edge in energy that whether the gap is direct is too close to tell.", "By their charge within the atoms' spheres, at the nearest k-points that were calculated, the states at the top are 77% Co d and 17% F p, and those at the bottom 82% Co d and 12% F p. In these runs r²SCAN's own gap is 1.05 eV, and these two states lie 1.18 eV apart in it. The electrons' permittivity ε∞, in the RPA on r²SCAN's orbitals, is 3.8 on the finest mesh. The quasiparticles' weights Z are 0.60 at the top and 0.58 at the bottom.", "Convergence: meshes of 8 and 12 k-points, with the screening and the empty bands cut off at 100 eV, put the two edge states 2.95 eV apart. Extrapolating the mesh changes that by 0.00 eV, and extrapolating the basis by −0.25 eV. These steps are numerical, and only their sum is G₀W₀'s gap. The basis's effect was found on a coarse mesh, with cutoffs of up to 400 eV, and carried to these states by a fit on their orbitals. The gap's numerical error is about ±0.17 eV, mostly from the k-mesh.", "With spin–orbit coupling and the spins along c, the gap is 2.69 eV. The shifts are those of like states in self-consistent r²SCAN+U, at the edges' k-points and others near them in energy. That run has a U of 4 eV, starts from the collinear filling of the d orbitals, and tries no other.", "With a weight Z as low as 0.58 the one-step correction is unreliable, which the numerical error doesn't cover.", "The remaining notes are on the crystal's structure and ground state.", "The crystal's relaxation began in space group R-3c with 8 atoms in the primitive cell, and didn't keep that symmetry."]}, "run_times": {"this_property": ["Our DFT code, r²SCAN+U single point with band energies (8 atoms, 448 k-points, bands at 4 k-points, spin-polarised): 11 s on 16 vCPUs (AMD EPYC)."]}}